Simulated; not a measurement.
{"series": "recombinative desorption, as the cover of the other sites changes (reaction: I* + H* → HI(g); crystal: Ge; face: (001)-2×1; at facing atoms of two dimer rows (Ge–I and Sn–H))", "what_changes": "the cover of the other sites", "about": "These values are gathered from the members' own records, and the series may have further members that aren't given here. A pair of members is compared in the methods that have both. The methods disagree on it if two put it in opposite orders, each by more than any stated margin, and it's otherwise too close to tell if one is within that margin. Signs are counted likewise. A percentage is null where the mean size is within the margin. Agreement between methods doesn't show that they're right.", "quantities": [{"quantity": "the largest rise on the whole way from the reactants to the products, any desorption included, in eV", "methods_and_checks": ["Plane-wave PAW DFT on slabs in the DFT code, with no zero-point terms. A learned potential proposed the structures, r²SCAN+rVV10 converged them, and any other method is a single point on those. This sort of step missed our check against measurements. Against 6 measured barriers to the desorption of H₂ from Si, Ge and diamond, and of HCl and HBr from Ge, with zero-point terms added and the lowest of our mechanisms for each, r²SCAN+rVV10 was off by 0.33 eV on average (15% of their mean size), and too high in 4. On the same structures the error was 0.34 eV (15%) in HSE06-D3(BJ), 0.43 eV (19%) in rev-vdW-DF2, 0.49 eV (21%) in RPBE. Of 8 differences over 0.3 eV between those cases, r²SCAN+rVV10 had the right sign in 8, and was off by 0.63 eV (39%) on average. Most of the references rest on desorption peaks with an assumed prefactor, and are uncertain by about 15%. The largest misses, on diamond, are each for one mechanism. RPBE has no dispersion term, so can put a state that dispersion binds, as it does a large adsorbed molecule, far too high. The methods' agreement is therefore also counted without it."], "members": [{"member": "H", "note": "No saddle was found. Its own record lists a doubt.", "r²SCAN+rVV10": 2.38, "HSE06-D3(BJ)": 2.53, "rev-vdW-DF2": 2.18, "RPBE": 1.87}, {"member": "none", "note": "No saddle was found.", "r²SCAN+rVV10": 1.59, "HSE06-D3(BJ)": 1.64, "rev-vdW-DF2": 1.29, "RPBE": 0.85}], "agreement": {"margin": 0.03, "all methods but RPBE": {"on_each_member's_sign": {"agree": 2, "disagree": 0}, "on_each_pair's_order": {"agree": 1, "disagree": 0}}, "all methods": {"on_each_member's_sign": {"agree": 2, "disagree": 0}, "on_each_pair's_order": {"agree": 1, "disagree": 0}}, "HSE06-D3(BJ) against r²SCAN+rVV10": {"on_each_member's_sign": {"agree": 2, "disagree": 0}, "on_each_pair's_order": {"agree": 1, "disagree": 0}, "mean_difference": 0.1, "mean_absolute_difference_as_percent_of_the_mean_size": 5.0, "mean_absolute_difference_in_changes_between_members_as_percent_of_their_mean_size": 12.7}, "rev-vdW-DF2 against r²SCAN+rVV10": {"on_each_member's_sign": {"agree": 2, "disagree": 0}, "on_each_pair's_order": {"agree": 1, "disagree": 0}, "mean_difference": -0.25, "mean_absolute_difference_as_percent_of_the_mean_size": 12.6, "mean_absolute_difference_in_changes_between_members_as_percent_of_their_mean_size": 12.7}, "RPBE against r²SCAN+rVV10": {"on_each_member's_sign": {"agree": 2, "disagree": 0}, "on_each_pair's_order": {"agree": 1, "disagree": 0}, "mean_difference": -0.625, "mean_absolute_difference_as_percent_of_the_mean_size": 31.5, "mean_absolute_difference_in_changes_between_members_as_percent_of_their_mean_size": 29.1}}}, {"quantity": "the reaction energy, in eV", "methods_and_checks": ["Plane-wave PAW DFT on slabs in the DFT code, with no zero-point terms. A learned potential proposed the structures, r²SCAN+rVV10 converged them, and any other method is a single point on those. This sort of step missed our check against measurements. Against 6 measured barriers to the desorption of H₂ from Si, Ge and diamond, and of HCl and HBr from Ge, with zero-point terms added and the lowest of our mechanisms for each, r²SCAN+rVV10 was off by 0.33 eV on average (15% of their mean size), and too high in 4. On the same structures the error was 0.34 eV (15%) in HSE06-D3(BJ), 0.43 eV (19%) in rev-vdW-DF2, 0.49 eV (21%) in RPBE. Of 8 differences over 0.3 eV between those cases, r²SCAN+rVV10 had the right sign in 8, and was off by 0.63 eV (39%) on average. Most of the references rest on desorption peaks with an assumed prefactor, and are uncertain by about 15%. The largest misses, on diamond, are each for one mechanism. RPBE has no dispersion term, so can put a state that dispersion binds, as it does a large adsorbed molecule, far too high. The methods' agreement is therefore also counted without it."], "members": [{"member": "H", "note": "Its own record lists a doubt.", "r²SCAN+rVV10": 2.38, "HSE06-D3(BJ)": 2.53, "rev-vdW-DF2": 2.18, "RPBE": 1.8}, {"member": "none", "r²SCAN+rVV10": 1.59, "HSE06-D3(BJ)": 1.64, "rev-vdW-DF2": 1.29, "RPBE": 0.85}], "agreement": {"margin": 0.03, "all methods but RPBE": {"on_each_member's_sign": {"agree": 2, "disagree": 0}, "on_each_pair's_order": {"agree": 1, "disagree": 0}}, "all methods": {"on_each_member's_sign": {"agree": 2, "disagree": 0}, "on_each_pair's_order": {"agree": 1, "disagree": 0}}, "HSE06-D3(BJ) against r²SCAN+rVV10": {"on_each_member's_sign": {"agree": 2, "disagree": 0}, "on_each_pair's_order": {"agree": 1, "disagree": 0}, "mean_difference": 0.1, "mean_absolute_difference_as_percent_of_the_mean_size": 5.0, "mean_absolute_difference_in_changes_between_members_as_percent_of_their_mean_size": 12.7}, "rev-vdW-DF2 against r²SCAN+rVV10": {"on_each_member's_sign": {"agree": 2, "disagree": 0}, "on_each_pair's_order": {"agree": 1, "disagree": 0}, "mean_difference": -0.25, "mean_absolute_difference_as_percent_of_the_mean_size": 12.6, "mean_absolute_difference_in_changes_between_members_as_percent_of_their_mean_size": 12.7}, "RPBE against r²SCAN+rVV10": {"on_each_member's_sign": {"agree": 2, "disagree": 0}, "on_each_pair's_order": {"agree": 1, "disagree": 0}, "mean_difference": -0.66, "mean_absolute_difference_as_percent_of_the_mean_size": 33.2, "mean_absolute_difference_in_changes_between_members_as_percent_of_their_mean_size": 20.3}}}]}